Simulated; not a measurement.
{"formula": "Ti4RhIn3", "space_group": "P4/mmm", "property": "magnetic ground state among collinear orders", "method": {"name": "r²SCAN", "program": "dft", "known_error": "On metals with no moment on V to Ni or in an f shell in our tests, it told rightly whether a magnet has a net moment or is an antiferromagnet in 4 of 7, gave moments to 7 of 18 that have no magnetic order, and made weak magnets' moments several times too large. Its competing phases and elements may have used any of our builds. Put on one zero, their energies agreed within 0.13 meV per atom in nine of ten, but about one magnetic run in fifty ended in another state."}, "notes": ["The moments are spins alone, and a site's is that within a sphere whose radius is about 0.4 of its atom's shortest bond.", "A label such as Ti1 counts that element's sites, in the structure's order.", "r²SCAN can give a metal moments that are too large, or that the real one lacks, and can choose the wrong order."], "caution": "Some of these results are doubtful; see the notes after them.", "values": {"magnetic_order": "antiferromagnetic", "kind_of_order_is_decided_in_this_method": true, "net_moment_μB_per_formula_unit": 0.0, "site_moments_μB": {"Ti1": [0.59, -0.59], "Ti2": [0.53, -0.53]}, "list_of_orders": [{"order": "the ground state's order (spins opposed in none of the Ti1–Ti1 pairs at 2.95 Å, all at 3.40 Å and all of the Ti2–Ti2 pairs at 4.27 Å)", "energy_meV_per_magnetic_atom": -11.9}, {"order": "spins opposed in none of the Ti1–Ti1 pairs at 2.95 Å and all at 3.40 Å (0.6 μB on only half of the Ti)", "energy_meV_per_magnetic_atom": -5.7}, {"order": "spins opposed in none of the Ti1–Ti1 pairs at 2.95 Å, none at 3.40 Å and all of the Ti2–Ti2 pairs at 4.27 Å", "energy_meV_per_magnetic_atom": -1.3}, {"order": "parallel spins (0.5 μB on only half of the Ti)", "energy_meV_per_magnetic_atom": 0}]}, "structure": {"cell": {"a": 2.947, "c": 16.579}, "sites": [["Ti", "2g", 0, 0, 0.1023], ["Ti", "2g", 0, 0, 0.3699], ["Rh", "1c", 0.5, 0.5, 0], ["In", "1d", 0.5, 0.5, 0.5], ["In", "2h", 0.5, 0.5, 0.238]], "relaxed_in": "r²SCAN", "starting_structure": "a calculated one from the Alexandria database"}, "ground_state": {"method": "r²SCAN", "program": "dft", "energy_above_hull_meV_per_atom": 33}, "notes_on_the_results": {"notes": ["By their coarse meshes of k-points, the list's energies can be several meV off.", "Spins are parallel out to 2.95 Å, and opposed in all of the Ti1–Ti1 pairs at 3.39 Å and in none at 4.17 Å. The spins form alternating (001) layers, 3.4 to 4.4 Å apart.", "This is the lowest state found from 13 collinear starts. The list's distances and energies, per Ti, are from rougher runs with fewer k-points, on the structure relaxed from parallel spins. With the two compared states relaxed and with the full k-points, this state lies 10.7 meV per Ti below parallel spins. The list leaves out further states, from −0.2 up."]}}